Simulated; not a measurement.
{"property": "capture of carriers at a defect's level", "host": "monoclinic HfO₂", "formula": "HfO2", "space_group": "P2_1/c", "defect": "La on a site of Hf next to Y on a site of Hf", "symbol": "La_Hf–Y_Hf", "level": "(-1/-2)", "method": "Every value is calculated by DFT, and not measured, in our plane-wave PAW DFT code. Each is under its method's name: the screened hybrid HSE06; DD-r²SCAN, which is r²SCAN with a share of 1/ε∞ = 0.22 of unscreened exact exchange; the middle-range hybrid HISS; or plain r²SCAN, whose gap is too narrow. The cell has 144 sites, on r²SCAN's lattice, with one mean-value k-point and smooth cutoffs centred on 510 eV (HSE06 and HISS) and 540 eV (DD-r²SCAN and r²SCAN). Each charge's start came from a search of many sites, shapes and spins in r²SCAN and HSE06, on an earlier build. HSE06 relaxed those starts. To find two states that a downhill path joins, one charge's structure is then given the other charge and relaxed. Each method relaxed both states at those spins, and followed each along the line through the minima, with closed shells kept unpolarised. Lower electronic states were searched for at both minima's structures, and not at the other points. The points take a looser SCF tolerance than the default, which moved a test's energy by under 0.2 meV. Where the carrier leaves its orbital on the defect, the difference of the two curves is extended as a straight line. Levels have Kumagai and Oba's correction (Phys. Rev. B 89, 195205), and count from that method's own band edges. The ions beyond the cell are added, as a second vibration that a point charge displaces, to the relaxation energies, Huang–Rhys factors, light, barriers and cross-sections. Cross-sections follow Alkauskas, Yan and Van de Walle (Phys. Rev. B 90, 075202), on each method's anharmonic curves. All take HSE06's electron–phonon coupling with the bands within 26 meV of the edge, uncorrected for the cell's charge, and a point charge's Sommerfeld factor at HSE06's harmonic mean mass. That analysis is by our own code. There is no spin–orbit coupling, dispersion term, vibrational entropy or narrowing of the gap by vibrations.", "lab_check": {"result": "This kind missed most of the marks that were set before it was compared with measurements. Only its levels passed. The figures are HSE06's, mostly for Si, Ge and GaN, and no gate oxide or silicon nitride was checked.", "levels": "Passed in HSE06 and DD-r²SCAN, and missed in the other two. 55 of 57 were found, and missed by 0.13 eV on average (10% of the gap), and by up to 0.67. DD-r²SCAN's missed by 0.13, HISS's by 0.18 and r²SCAN's by 0.28. Differences within a host missed by 0.14 eV, which is 90% of their mean size, though those over 0.2 eV had the right sign in 93% of pairs. The only three in oxides (Ga₂O₃ and ZnO) were all about 0.4 eV too shallow (34 to 71% of their depth). HSE06's gaps of GaN and AlN are 8% too narrow, and the other hybrids' 5 to 16% too wide. Oxides' gaps may be further off.", "relaxation_energies": "Missed. 20 were too large by 0.17 eV on average (53% of the measured mean), as an offset and not a factor, and the other hybrids' were larger still. In GaN about 0.07 eV of that comes from how the measured ones are defined. Changes within a host were good to 28%, and those over 0.1 eV had the right sign in 96% of pairs. Ten phonon energies were 37% too low, largely as they leave out the ions beyond the cell.", "light": "Missed. All 16 energies were too low, by 0.45 eV on average (17%; DD-r²SCAN's missed by 12% and HISS's by 11%) and by up to 1.3 in ZnO, though changes over 0.2 eV within a host all had the right sign. Ten widths in GaN were within 11% on average, but their order was unreliable.", "cross_sections": "Missed badly. 30 of 44 got a value. The 16 that release under three times their relaxation energy were off by a median factor of 10, and by up to 10⁵. The other 14 were off by a median factor of about 6,000, and by up to 10¹⁰ or more, nearly all too low, as were all 7 at attractive centres.", "barriers": "Missed. The cross-sections' own had a value for only 11, which missed by 0.02 eV on average, or as much as their size. Of the 16 classical barriers on the curves, 8 were under 0.1 eV, and the rest were 0.12 to 2.3 eV. So a high barrier or a small cross-section here doesn't show that the real capture is slow."}, "known_error": "A random sample, of 69 levels of 25 defects, was repeated in HSE06 in a cell about twice as large, at one k-point. In gaps over 2 eV the levels moved by 0.3% of the gap on average, the relaxation energies by 1.5% of their mean and the barriers by 5% of theirs. In narrower gaps those were 1.3%, 7% and 27%, the last mostly in a few cases. Cross-sections typically moved under twofold, but at worst by over 10⁵ (in Ge). By the later, fuller set of those repeats, about one in nine distances between the minima, and one in seven Huang–Rhys factors, moved by 10% or more. Searching 26 crossings in all coordinates changed their barriers by about 20% of their mean, and lowered 5 by over 0.1 eV. In a small cell, VASP's HSE06 repeated 172 sums of the two relaxation energies to 0.3% of their mean in the wider gaps, and to 0.5% in the narrower. In one more it ended in another electronic state, and was 55% higher. A barrier that rests on an extended curve is rough. Searching 61 defects again, with three times the random moves, found a lower state at 7 of their 183 stable charges (4%).", "definitions": "Q is the mass-weighted distance along the straight line from the higher charge's minimum (x = 0) to the lower's (x = 1). A charge's relaxation energy is its energy at the other's structure above its own minimum. Its phonon energy is from the cell's curvature along Q about that minimum, and its Huang–Rhys factor counts the phonons in its relaxation. A barrier on the curves is the least classical energy at which the two states meet, with the carrier at its band's edge. Tunnelling or a crossing off the line can make a real activation energy far lower, and a repulsive centre's field adds to it. Marcus's is (released − λ)²/4λ, for the mean relaxation energy λ, where the two are within twofold. A capture is inverted if it releases more than the final charge's relaxation energy. Light's energies are vertical ones, between the level and that band's edge. They're given where they lie in the gap and both charges keep the carrier on the defect, and don't show that it glows. A width is at half height, for a Gaussian. It takes one vibration along the line for all those in the cell, and so is narrower than they would give wherever soft and stiff ones both take part. A cross-section is for direct capture by many phonons alone, into one final structure, and is the coefficient over √(3kT/m), with the density-of-states mass. It leaves out capture through excited or hydrogen-like states, other vibrations, Auger capture and light, so a real one can be far larger. The carrier is taken to be in its band, though many oxides trap holes by themselves. A host's atom between the sites, with an empty site beside it, has sometimes just swung aside by about 1 Å, with its bonds whole. A small v is a vacancy.", "notes_with_values_in_HSE06_unless_they_name_another_method": ["In this host HSE06 traps a hole with no defect, about 0.11 eV from its band's edge. So a defect binds one only by as much as its level is deeper than that.", "Some of these results are doubtful; see the notes after them."], "band_gap_eV": {"HSE06": 5.72, "DD-r²SCAN": 6.58, "HISS": 6.58, "r²SCAN": 4.59}, "level_above_valence_band_eV": {"HSE06": 1.12, "DD-r²SCAN": 1.57, "HISS": 1.58, "r²SCAN": 0.5}, "distance_between_the_minima_u½Å": {"HSE06": 3.04, "DD-r²SCAN": 3.02, "HISS": 3.01, "r²SCAN": 2.69}, "longest_move_of_an_atom_Å": {"HSE06": 0.19, "DD-r²SCAN": 0.19, "HISS": 0.2, "r²SCAN": 0.14}, "part_of_each_relaxation_energy_from_ions_beyond_the_cell_eV": 0.28, "states": [{"charge": -1, "net_spin_μB": 1, "structure_in_HSE06": "One La lies on a 7-fold site of Hf, with 7 O at 2.24 to 2.44 Å. One Y lies on a 7-fold site of Hf, with 7 O at 2.15 to 2.46 Å. Those two atoms are 3.89 Å apart.", "relaxation_is_a_rough_one_from_an_extended_curve_in": "r²SCAN", "relaxation_energy_eV": {"HSE06": 1.0, "DD-r²SCAN": 1.1, "HISS": 1.21, "r²SCAN": 0.77}, "phonon_energy_meV": {"HSE06": 29, "DD-r²SCAN": 30, "HISS": 32, "r²SCAN": 24}, "Huang_Rhys_factor": {"HSE06": 28.0, "DD-r²SCAN": 31.0, "HISS": 33.0, "r²SCAN": 24.0}}, {"charge": -2, "net_spin_μB": 0, "structure_in_HSE06": "One La lies on a 7-fold site of Hf, with 7 O at 2.19 to 2.45 Å. One Y lies on a 7-fold site of Hf, with 7 O at 2.11 to 2.42 Å. Those two atoms are 3.87 Å apart.", "relaxation_energy_eV": {"HSE06": 1.46, "DD-r²SCAN": 1.52, "HISS": 1.59, "r²SCAN": 1.12}, "phonon_energy_meV": {"HSE06": 32, "DD-r²SCAN": 33, "HISS": 34, "r²SCAN": 31}, "Huang_Rhys_factor": {"HSE06": 40.0, "DD-r²SCAN": 41.0, "HISS": 42.0, "r²SCAN": 31.0}}], "electron_capture": {"reaction": "La_Hf–Y_Hf(-1) + e⁻ → La_Hf–Y_Hf(-2)", "centre": "repulsive", "energy_released_eV": {"HSE06": 4.6, "DD-r²SCAN": 5.01, "HISS": 5.0, "r²SCAN": 4.09}, "Marcus's_barrier_eV": {"HSE06": 2.31, "DD-r²SCAN": "over 2.5", "HISS": 2.31, "r²SCAN": "over 2.5"}, "emitted_light_eV": {"HSE06": 3.14, "DD-r²SCAN": 3.5, "HISS": 3.41, "r²SCAN": 2.96}, "its_width_at_0_K_eV": {"HSE06": 0.62, "DD-r²SCAN": 0.63, "HISS": 0.65, "r²SCAN": 0.57}, "absorbed_light_that_frees_the_carrier_eV": {"HSE06": 5.59, "DD-r²SCAN": 6.12, "HISS": 6.21}, "doubts_on_the_cross_section": "In HSE06 the capture releases over three times its relaxation energy, where one vibration gives far too little, and other routes usually take over.", "direct_multiphonon_cross_section_at_300_K_cm²": {"HSE06": "under 1e-24", "DD-r²SCAN": "under 1e-24", "HISS": "under 1e-24", "r²SCAN": "under 1e-24"}, "in_HSE06": {"coupling_eV_per_u½Å": 0.013, "coupling_taken_at": "La_Hf–Y_Hf(-2)", "Sommerfeld_factor_at_300_K": 0.009}}, "hole_capture": {"reaction": "La_Hf–Y_Hf(-2) + h⁺ → La_Hf–Y_Hf(-1)", "centre": "attractive", "energy_released_eV": {"HSE06": 1.12, "DD-r²SCAN": 1.57, "HISS": 1.58, "r²SCAN": 0.5}, "barrier_rests_on_an_extended_curve_in": "HSE06, DD-r²SCAN, HISS and r²SCAN", "barrier_on_the_curves_eV": {"HSE06": 0.01, "DD-r²SCAN": 0.08, "HISS": 0.04, "r²SCAN": 0.03}, "Marcus's_barrier_eV": {"HSE06": 0.0, "DD-r²SCAN": 0.01, "HISS": 0.01, "r²SCAN": 0.05}, "emitted_light_eV": {"HSE06": 0.12, "DD-r²SCAN": 0.46, "HISS": 0.36}, "absorbed_light_that_frees_the_carrier_eV": {"HSE06": 2.58, "DD-r²SCAN": 3.08, "HISS": 3.17, "r²SCAN": 1.62}, "doubts_on_the_cross_section": "A value over 1.4e-14 cm² passes what s-wave scattering allows at 300 K, so it only shows that the capture is very fast.", "direct_multiphonon_cross_section_at_300_K_cm²": {"HSE06": 1.3e-13, "DD-r²SCAN": 2.4e-14, "HISS": 5.2e-14, "r²SCAN": 4.3e-14}, "its_range_among_the_hybrids_in_decades": 0.7, "in_HSE06": {"coupling_eV_per_u½Å": 0.011, "coupling_taken_at": "La_Hf–Y_Hf(-1)", "Sommerfeld_factor_at_300_K": 30.0, "coefficient_at_300_K_cm³_per_s": 8.8e-07, "cross_section_cm²": {"150 K": 2.7e-13, "450 K": 8.5e-14}, "its_activation_energy_near_300_K_eV": -0.03}}, "agreement_between_methods": {"the_level_lies": {"in the gap's lower half": "HSE06, DD-r²SCAN, HISS and r²SCAN"}, "the_lower_barrier_on_the_curves_is": {"the hole's": "HSE06, DD-r²SCAN, HISS and r²SCAN"}, "the_electron's_capture_is": {"inverted": "HSE06, DD-r²SCAN, HISS and r²SCAN"}, "the_hole's_capture_is": {"inverted": "HSE06, DD-r²SCAN and HISS", "not inverted": "r²SCAN"}, "range_of_λ_among_the_hybrids_as_percent_of_its_mean": 13}, "atoms_in_HSE06": {"orbital_that_takes_the_carrier": "By Löwdin's projections at x = 0.5 and one k-point, which can make like atoms differ, it has 44% on O2 (mostly p), 29% on O13 (mostly p) and 7% on La1 (mostly p), and 2% on the half of the atoms that is furthest from the defect.", "bonds_and_near_distances_that_change_most_Å_from_-1_to_-2": ["O2–O13 2.13 → 2.46", "O2–Hf2 2.996 → 3.163", "Hf3–O13 2.191 → 2.058", "O2–La1 2.297 → 2.189", "O4–Y1 2.220 → 2.308", "Hf1–O14 2.062 → 2.140", "Hf1–O2 2.070 → 1.996"], "columns": "atom | place at x = 0, in Å from the defect's middle | move to x = 1, in Å | moments at x = 0 and 1, in μB | Bader charges likewise", "nearest_atoms": ["La1 | -1.41 1.32 0.23 | -0.07 0.02 0.01 | 0.05 0.00 | 2.19 2.16", "Y1 | 1.41 -1.32 -0.23 | -0.01 0.10 0.09 | 0.00 0.00 | 2.25 2.25", "O1 | -0.55 -2.17 -0.42 | 0.03 -0.03 -0.01 | 0.00 0.00 | -1.39 -1.39", "O2 | 0.71 0.54 0.63 | -0.18 0.01 -0.02 | 0.51 0.00 | -1.03 -1.37", "O3 | 2.10 -2.71 1.34 | -0.01 -0.01 0.00 | 0.00 0.00 | -1.42 -1.42", "O4 | 2.55 -2.81 -1.41 | -0.02 0.02 0.02 | 0.00 0.00 | -1.41 -1.41", "O6 | 0.52 -0.44 -2.10 | 0.04 -0.04 -0.03 | 0.00 0.00 | -1.38 -1.37", "O8 | -2.33 -0.17 -1.29 | -0.01 -0.01 -0.01 | 0.00 0.00 | -1.40 -1.40", "O10 | -2.73 -0.25 1.52 | -0.03 -0.01 0.01 | 0.00 0.00 | -1.40 -1.40", "O11 | -3.16 2.60 1.33 | -0.06 0.03 0.03 | 0.01 0.00 | -1.40 -1.41", "O12 | -2.71 2.53 -1.45 | -0.03 0.03 -0.03 | 0.01 0.00 | -1.40 -1.40", "O13 | 2.54 -0.04 1.55 | 0.15 -0.06 0.03 | 0.36 0.00 | -1.18 -1.41", "Hf1 | 0.97 1.06 2.62 | 0.00 -0.05 -0.12 | 0.00 0.00 | 2.73 2.73", "Hf2 | 3.54 1.45 0.26 | 0.01 -0.04 0.03 | 0.00 0.00 | 2.77 2.77", "Hf3 | 3.17 -1.64 2.91 | 0.02 0.04 -0.02 | 0.02 0.00 | 2.76 2.75", "O14 | 1.62 2.52 3.93 | 0.00 -0.01 -0.03 | 0.00 0.00 | -1.41 -1.41"]}, "curves_in_HSE06": {"columns": "x | Q in u½Å | the cell's energy in eV above its own minimum, of La_Hf–Y_Hf(-1) | of La_Hf–Y_Hf(-2). Brackets mark a point that the curve leaves out, as one charge's electrons are changing their state there or before it, and a dash one that wasn't obtained.", "points": ["-1.13 | -3.43 | 1.427 | 5.748", "-0.77 | -2.35 | 0.624 | 3.877", "-0.41 | -1.23 | 0.162 | 2.374", "0.00 | 0.00 | 0.000 | 1.171", "0.25 | 0.76 | 0.054 | 0.651", "0.50 | 1.52 | 0.206 | 0.287", "0.75 | 2.28 | 0.436 | 0.071", "1.00 | 3.04 | 0.714 | 0.000", "1.73 | 5.25 | – | 0.600", "2.12 | 6.42 | – | 1.401", "2.52 | 7.65 | – | 2.602"]}, "host_crystal": {"primitive_cell_Å": ["5.1136 0.0000 -0.0068", "0.0000 5.1816 0.0000", "-0.8647 0.0000 5.2237"], "supercell_matrix": [[-1, 2, -1], [1, 2, 1], [2, -1, -1]], "nearest_image_Å": 12.4, "means_over_directions_in_r²SCAN": {"optical_permittivity": 4.55, "static_permittivity": 17.6, "mean_longitudinal_optical_phonon_meV": 83}, "masses_of_one_band_and_valley_in_HSE06": {"electron": {"density_of_states": 1.6, "harmonic_mean": 1.3}, "hole": {"density_of_states": 3.1, "harmonic_mean": 2.7}}}, "notes_on_the_results": {"notes_with_values_in_HSE06_unless_they_name_another_method": ["La_Hf–Y_Hf(-1) is never the lowest charge (a negative U), by at least 0.15 eV: 0 and -2 are equal at 1.18 eV from the valence band's edge.", "This La_Hf–Y_Hf(-2) lies 0.09 eV above the lowest that was found at that charge, and so is metastable. The level between the two charges' lowest states is at 1.03 eV from the valence band's edge.", "In the search for starts this pair at -2 lay above its separated parts at every Fermi level, so there it isn't bound, and would last only while they can't move."]}, "run_times": ["HSE06 relaxation and search for lower electronic states in our DFT code, 4 runs (144 atoms): 31 to 57 s each on one H100.", "HSE06 in our DFT code: both charges' relaxations, the points of both curves, and the searches for lower electronic states (144 atoms): 247 s on one H100.", "HSE06 relaxation of the perfect supercell, and band edges in the primitive cell, in our DFT code (144 atoms): 19 s on one H200.", "HSE06 electron–phonon couplings with the band edges in our DFT code (144 atoms): 156 s on one H100.", "DD-r²SCAN in our DFT code: both charges' relaxations, the points of both curves, and the searches for lower electronic states (144 atoms): 301 s on one H100.", "DD-r²SCAN relaxation of the perfect supercell, and band edges in the primitive cell, in our DFT code (144 atoms): 17 s on one H200.", "HISS in our DFT code: both charges' relaxations, the points of both curves, and the searches for lower electronic states (144 atoms): 286 s on one H100.", "HISS relaxation of the perfect supercell, and band edges in the primitive cell, in our DFT code (144 atoms): 49 s on one H200.", "r²SCAN in our DFT code: both charges' relaxations, the points of both curves, and the searches for lower electronic states (144 atoms): 1,373 s on 32 vCPUs (AMD EPYC 9755).", "r²SCAN relaxation of the perfect supercell, and band edges in the primitive cell, in our DFT code (144 atoms): 20 s on 32 vCPUs (AMD EPYC)."]}